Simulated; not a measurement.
{"material": "Ge/Zn₀.₈₁₂₅Mg₀.₁₈₇₅S₀.₈₇₅Te₀.₁₂₅ on GaAs(110)", "family": "junctions between semiconductors of different families", "design": {"substrate": "GaAs", "face": "110", "first": "Ge", "second": "Zn0.8125Mg0.1875S0.875Te0.125"}, "junction": "Ge/Zn₀.₈₁₂₅Mg₀.₁₈₇₅S₀.₈₇₅Te₀.₁₂₅ on GaAs(110)", "substrate": "GaAs", "face": "110", "method": "VASP. Each layer is strained to the substrate's lattice and relaxed in r²SCAN+rVV10. Its band edges are HSE06's, plus the shift that spin–orbit coupling gives the valence edge in r²SCAN. A superlattice of the two, relaxed in r²SCAN, lines them up. An alloy's conduction edge is the centre of its lowest unfolded valley. Its valence edge comes from the centre of its cell's three top levels, split again by the standard three-band formula, with its parents' calculated splitting under this strain and the cell's own strength of spin–orbit coupling.", "check_against_measurements": {"summary": "Against 14 measured junctions between families, the barrier for holes missed by 0.38 eV on average and by up to 0.75. Ten have germanium or its tin alloy as one side, six of them from one laboratory, and all ten steps came out too large in size. Only two join a III–V to a II–VI, and both came out about 0.2 eV too small. The other two, with silicon and copper chloride, came out 0.6 eV too small, and silicon-rich layers were left out of these rules after that was seen. Ten were measured on (001), where the offset depends on the interface's make-up, and all were calculated on (110). Barriers for electrons missed by 0.34 on average, their changes were no better than predicting none, and the gaps weren't scored.", "properties": {"barrier for holes": {"bar": "missed, with values 0.38 eV off on average against a bar of 0.34, though its error in a change is 0.17 where predicting no change has 0.49", "least_change_taken_as_resolved": "0.65 eV"}}, "failed": {"barrier for electrons": "an error in a change of 0.34 eV, against a bar of 0.17 and 0.33 for predicting no change"}}, "limits": "The atoms are at rest and the interfaces abrupt. Each layer is taken as coherent and uniform, whether or not it could be grown so. This method's gaps are mostly too small, by up to about 0.3 eV in cubic III–V compounds, 0.5 in cubic II–VI ones and 0.9 in ZnO, so it can close a narrow gap that is really open. Real interfaces between families mix and dope each other, which is left out. Against the centre of the top levels in cells of 256 atoms, in r²SCAN without spin–orbit coupling, an alloy's valence edge was mostly within 0.04 eV, but up to 0.12 too low in alloys of very unlike anions, whose highest, partly localised level lay up to 0.18 above it. The small cell also mixes the valleys, so the conduction edge can lie 0.3 eV above the cell's lowest level, and is then uncertain by about 0.1.", "definition": "A barrier is the step in energy that a carrier meets in passing from the first layer into the second, as the mean of the superlattice's two interfaces. For electrons it is the second layer's conduction edge less the first's, and for holes the first layer's valence edge less the second's.", "barriers_eV": {"HSE06": {"electrons": 0.068, "holes": 1.67}, "HSE06 with spin–orbit coupling": {"electrons": 0.068, "holes": 1.684}}, "alignment_as_calculated": "of type I, with both carriers in the first layer, though its smaller barrier is near enough to zero for the method's error to change the type", "first_layer": {"material": "Ge", "cell": "four atoms", "unstrained_a_by_Vegards_law_A": 5.65, "mean_strain_in_plane_percent": 0.02, "strain_along_growth_axis_percent": 0.04, "mean_tensile_stress_in_plane_GPa": -0.0, "mean_bond_lengths_A": {"Ge–Ge": 2.447}, "band_gap_eV": {"HSE06": 0.806, "HSE06 with spin–orbit coupling": 0.711}, "HSE06_valleys_above_conduction_edge_eV": {"L": [0.0, 0.0, -0.0, -0.0], "Γ": [0.08], "Δ": [0.24, 0.24, 0.24], "X": [0.44, 0.44, 0.44]}, "r2SCAN_splitting_of_top_two_valence_bands_eV": 0.002, "structure_before_relaxing": {"cell_A": [[3.996, 0.0, 0.0], [0.0, 5.651, 0.0], [0.0, 0.0, 3.995]], "symbols": ["Ge", "Ge", "Ge", "Ge"], "positions_A": [[0.0, 0.0, 0.999], [0.0, 1.413, 2.996], [1.998, 2.826, 2.996], [1.998, 4.238, 0.999]]}, "structure_after_relaxing": {"cell_A": [[3.996, 0.0, 0.0], [0.0, 5.651, 0.0], [0.0, 0.0, 3.997]], "symbols": ["Ge", "Ge", "Ge", "Ge"], "positions_A": [[0.0, 0.0, 0.999], [-0.0, 1.413, 2.998], [1.998, 2.826, 2.998], [1.998, 4.238, 0.999]]}}, "second_layer": {"material": "Zn0.8125Mg0.1875S0.875Te0.125", "cell": "one special quasirandom structure of 32 atoms", "unstrained_a_by_Vegards_law_A": 5.515, "mean_strain_in_plane_percent": 2.47, "strain_along_growth_axis_percent": -1.9, "mean_tensile_stress_in_plane_GPa": 3.1, "mean_bond_lengths_A": {"Mg–S": 2.469, "Mg–Te": 2.676, "Zn–S": 2.371, "Zn–Te": 2.591}, "band_gap_eV": {"HSE06": 2.544, "HSE06 with spin–orbit coupling": 2.463}, "HSE06_valleys_above_conduction_edge_eV": {"Γ": [0.0], "X": [1.13, 1.12, 1.1], "L": [1.18, 1.19, 1.38, 1.44], "Δ": [1.28, 1.29, 1.24]}, "splitting_of_top_two_valence_bands_from_its_parents_under_this_strain_eV": 0.181, "small_cells_own_highest_level_above_the_valence_edge_eV": 0.114, "structure_before_relaxing": {"cell_A": [[7.992, 0.0, 0.0], [0.0, 11.302, 0.0], [0.0, 0.0, 7.686]], "symbols": ["Zn", "S", "Zn", "S", "Zn", "S", "Zn", "S", "Zn", "S", "Zn", "S", "Zn", "Te", "Zn", "S", "Zn", "S", "Mg", "Te", "Zn", "S", "Mg", "S", "Zn", "S", "Mg", "S", "Zn", "S", "Zn", "S"], "positions_A": [[0.0, 0.0, 0.961], [0.0, 1.413, 2.882], [1.998, 2.826, 2.882], [1.998, 4.238, 0.961], [0.0, 0.0, 4.804], [0.0, 1.413, 6.725], [1.998, 2.826, 6.725], [1.998, 4.238, 4.804], [0.0, 5.651, 0.961], [0.0, 7.064, 2.882], [1.998, 8.476, 2.882], [1.998, 9.889, 0.961], [0.0, 5.651, 4.804], [0.0, 7.064, 6.725], [1.998, 8.476, 6.725], [1.998, 9.889, 4.804], [3.996, 0.0, 0.961], [3.996, 1.413, 2.882], [5.994, 2.826, 2.882], [5.994, 4.238, 0.961], [3.996, 0.0, 4.804], [3.996, 1.413, 6.725], [5.994, 2.826, 6.725], [5.994, 4.238, 4.804], [3.996, 5.651, 0.961], [3.996, 7.064, 2.882], [5.994, 8.476, 2.882], [5.994, 9.889, 0.961], [3.996, 5.651, 4.804], [3.996, 7.064, 6.725], [5.994, 8.476, 6.725], [5.994, 9.889, 4.804]]}, "structure_after_relaxing": {"cell_A": [[7.992, 0.0, 0.0], [0.0, 11.302, 0.0], [0.0, 0.0, 7.651]], "symbols": ["Zn", "S", "Zn", "S", "Zn", "S", "Zn", "S", "Zn", "S", "Zn", "S", "Zn", "Te", "Zn", "S", "Zn", "S", "Mg", "Te", "Zn", "S", "Mg", "S", "Zn", "S", "Mg", "S", "Zn", "S", "Zn", "S"], "positions_A": [[0.041, -0.044, 0.945], [0.105, 1.331, 2.881], [2.023, 2.776, 2.874], [2.034, 4.2, 0.967], [0.068, -0.062, 4.788], [0.102, 1.342, 6.678], [1.996, 2.798, 6.687], [2.02, 4.202, 4.768], [0.195, 5.639, 1.091], [0.096, 7.085, 2.908], [2.005, 8.479, 2.885], [2.023, 9.916, 0.984], [0.021, 5.51, 4.669], [0.012, 7.159, 6.67], [2.136, 8.623, 6.673], [2.025, 9.923, 4.745], [3.951, -0.004, 0.964], [3.902, 1.347, 2.883], [5.992, 2.604, 3.023], [5.962, 4.329, 0.98], [3.932, -0.027, 4.772], [3.89, 1.35, 6.678], [5.993, 2.634, 6.557], [5.96, 4.303, 4.769], [3.816, 5.788, 0.945], [3.904, 7.092, 2.897], [5.994, 8.456, 2.867], [5.964, 10.018, 0.941], [3.963, 5.651, 4.783], [3.966, 7.155, 6.662], [5.841, 8.634, 6.692], [5.969, 10.021, 4.792]]}}, "superlattice_before_relaxing": {"cell_A": [[7.992, 0.0, 0.0], [0.0, 11.302, 0.0], [0.0, 0.0, 31.29]], "symbols": ["Ge", "Ge", "Ge", "Ge", "Ge", "Ge", "Ge", "Ge", "Ge", "Ge", "Ge", "Ge", "Ge", "Ge", "Ge", "Ge", "Ge", "Ge", "Ge", "Ge", "Ge", "Ge", "Ge", "Ge", "Ge", "Ge", "Ge", "Ge", "Ge", "Ge", "Ge", "Ge", "Ge", "Ge", "Ge", "Ge", "Ge", "Ge", "Ge", "Ge", "Ge", "Ge", "Ge", "Ge", "Ge", "Ge", "Ge", "Ge", "Ge", "Ge", "Ge", "Ge", "Ge", "Ge", "Ge", "Ge", "Ge", "Ge", "Ge", "Ge", "Ge", "Ge", "Ge", "Ge", "Zn", "S", "Zn", "S", "Zn", "S", "Zn", "S", "Zn", "S", "Zn", "S", "Zn", "Te", "Zn", "S", "Zn", "S", "Mg", "Te", "Zn", "S", "Mg", "S", "Zn", "S", "Mg", "S", "Zn", "S", "Zn", "S", "Zn", "S", "Zn", "S", "Zn", "S", "Zn", "S", "Zn", "S", "Zn", "S", "Zn", "Te", "Zn", "S", "Zn", "S", "Mg", "Te", "Zn", "S", "Mg", "S", "Zn", "S", "Mg", "S", "Zn", "S", "Zn", "S"], "positions_A": [[0.0, 0.0, 0.999], [0.0, 1.413, 2.998], [1.998, 2.826, 2.998], [1.998, 4.238, 0.999], [0.0, 0.0, 4.996], [0.0, 1.413, 6.994], [1.998, 2.826, 6.994], [1.998, 4.238, 4.996], [0.0, 0.0, 8.993], [0.0, 1.413, 10.991], [1.998, 2.826, 10.991], [1.998, 4.238, 8.993], [0.0, 0.0, 12.99], [0.0, 1.413, 14.988], [1.998, 2.826, 14.988], [1.998, 4.238, 12.99], [0.0, 5.651, 0.999], [0.0, 7.064, 2.998], [1.998, 8.477, 2.998], [1.998, 9.889, 0.999], [0.0, 5.651, 4.996], [0.0, 7.064, 6.994], [1.998, 8.477, 6.994], [1.998, 9.889, 4.996], [0.0, 5.651, 8.993], [0.0, 7.064, 10.991], [1.998, 8.477, 10.991], [1.998, 9.889, 8.993], [0.0, 5.651, 12.99], [0.0, 7.064, 14.988], [1.998, 8.477, 14.988], [1.998, 9.889, 12.99], [3.996, 0.0, 0.999], [3.996, 1.413, 2.998], [5.994, 2.826, 2.998], [5.994, 4.238, 0.999], [3.996, 0.0, 4.996], [3.996, 1.413, 6.994], [5.994, 2.826, 6.994], [5.994, 4.238, 4.996], [3.996, 0.0, 8.993], [3.996, 1.413, 10.991], [5.994, 2.826, 10.991], [5.994, 4.238, 8.993], [3.996, 0.0, 12.99], [3.996, 1.413, 14.988], [5.994, 2.826, 14.988], [5.994, 4.238, 12.99], [3.996, 5.651, 0.999], [3.996, 7.064, 2.998], [5.994, 8.477, 2.998], [5.994, 9.889, 0.999], [3.996, 5.651, 4.996], [3.996, 7.064, 6.994], [5.994, 8.477, 6.994], [5.994, 9.889, 4.996], [3.996, 5.651, 8.993], [3.996, 7.064, 10.991], [5.994, 8.477, 10.991], [5.994, 9.889, 8.993], [3.996, 5.651, 12.99], [3.996, 7.064, 14.988], [5.994, 8.477, 14.988], [5.994, 9.889, 12.99], [0.041, 11.258, 16.932], [0.105, 1.331, 18.868], [2.023, 2.776, 18.861], [2.034, 4.2, 16.954], [0.068, 11.24, 20.776], [0.102, 1.342, 22.665], [1.996, 2.798, 22.674], [2.02, 4.202, 20.755], [0.195, 5.639, 17.079], [0.096, 7.085, 18.895], [2.005, 8.479, 18.872], [2.023, 9.916, 16.972], [0.021, 5.51, 20.656], [0.012, 7.159, 22.658], [2.136, 8.623, 22.661], [2.025, 9.923, 20.732], [3.951, 11.298, 16.952], [3.902, 1.347, 18.871], [5.992, 2.604, 19.011], [5.962, 4.329, 16.968], [3.932, 11.275, 20.759], [3.89, 1.35, 22.666], [5.993, 2.634, 22.545], [5.96, 4.303, 20.756], [3.816, 5.788, 16.932], [3.904, 7.092, 18.885], [5.994, 8.456, 18.854], [5.964, 10.018, 16.929], [3.963, 5.651, 20.77], [3.966, 7.155, 22.65], [5.841, 8.634, 22.68], [5.969, 10.021, 20.779], [0.041, 11.258, 24.583], [0.105, 1.331, 26.52], [2.023, 2.776, 26.513], [2.034, 4.2, 24.606], [0.068, 11.24, 28.427], [0.102, 1.342, 30.316], [1.996, 2.798, 30.325], [2.02, 4.202, 28.407], [0.195, 5.639, 24.73], [0.096, 7.085, 26.546], [2.005, 8.479, 26.524], [2.023, 9.916, 24.623], [0.021, 5.51, 28.308], [0.012, 7.159, 30.309], [2.136, 8.623, 30.312], [2.025, 9.923, 28.383], [3.951, 11.298, 24.603], [3.902, 1.347, 26.522], [5.992, 2.604, 26.662], [5.962, 4.329, 24.619], [3.932, 11.275, 28.411], [3.89, 1.35, 30.317], [5.993, 2.634, 30.196], [5.96, 4.303, 28.408], [3.816, 5.788, 24.583], [3.904, 7.092, 26.536], [5.994, 8.456, 26.505], [5.964, 10.018, 24.58], [3.963, 5.651, 28.422], [3.966, 7.155, 30.301], [5.841, 8.634, 30.331], [5.969, 10.021, 28.431]]}, "superlattice_after_relaxing": {"cell_A": [[7.992, 0.0, 0.0], [0.0, 11.302, 0.0], [0.0, 0.0, 31.29]], "symbols": ["Ge", "Ge", "Ge", "Ge", "Ge", "Ge", "Ge", "Ge", "Ge", "Ge", "Ge", "Ge", "Ge", "Ge", "Ge", "Ge", "Ge", "Ge", "Ge", "Ge", "Ge", "Ge", "Ge", "Ge", "Ge", "Ge", "Ge", "Ge", "Ge", "Ge", "Ge", "Ge", "Ge", "Ge", "Ge", "Ge", "Ge", "Ge", "Ge", "Ge", "Ge", "Ge", "Ge", "Ge", "Ge", "Ge", "Ge", "Ge", "Ge", "Ge", "Ge", "Ge", "Ge", "Ge", "Ge", "Ge", "Ge", "Ge", "Ge", "Ge", "Ge", "Ge", "Ge", "Ge", "Zn", "S", "Zn", "S", "Zn", "S", "Zn", "S", "Zn", "S", "Zn", "S", "Zn", "Te", "Zn", "S", "Zn", "S", "Mg", "Te", "Zn", "S", "Mg", "S", "Zn", "S", "Mg", "S", "Zn", "S", "Zn", "S", "Zn", "S", "Zn", "S", "Zn", "S", "Zn", "S", "Zn", "S", "Zn", "S", "Zn", "Te", "Zn", "S", "Zn", "S", "Mg", "Te", "Zn", "S", "Mg", "S", "Zn", "S", "Mg", "S", "Zn", "S", "Zn", "S"], "positions_A": [[0.008, 0.038, 1.037], [-0.015, 1.61, 2.956], [1.995, 3.018, 3.018], [2.002, 4.272, 0.928], [-0.016, 0.185, 4.965], [-0.015, 1.596, 6.973], [1.984, 3.011, 7.012], [1.979, 4.426, 5.016], [-0.012, 0.186, 8.978], [-0.018, 1.606, 10.97], [1.987, 3.013, 11.025], [1.985, 4.423, 9.017], [-0.002, 0.199, 12.965], [0.014, 1.441, 15.061], [1.996, 2.889, 14.947], [1.99, 4.444, 13.033], [-0.012, 5.633, 1.206], [-0.005, 7.257, 3.027], [1.987, 8.677, 3.015], [2.029, 9.954, 0.937], [-0.015, 5.846, 5.023], [-0.01, 7.257, 7.011], [1.984, 8.668, 7.012], [1.978, 10.072, 5.013], [-0.013, 5.835, 8.99], [-0.018, 7.236, 10.987], [1.986, 8.638, 11.006], [1.985, 10.072, 9.015], [-0.013, 5.856, 12.998], [0.037, 7.178, 15.051], [1.997, 8.614, 14.895], [1.992, 10.109, 12.965], [3.98, 0.102, 1.098], [3.99, 1.624, 3.018], [5.975, 3.036, 3.037], [5.973, 4.282, 0.96], [3.983, 0.166, 4.987], [3.979, 1.593, 6.98], [5.977, 3.006, 7.008], [5.987, 4.423, 5.031], [3.979, 0.188, 8.983], [3.992, 1.609, 10.97], [5.982, 3.027, 10.967], [5.979, 4.431, 8.982], [3.984, 0.2, 12.957], [3.976, 1.44, 15.05], [5.99, 2.8, 14.79], [5.986, 4.424, 12.966], [3.992, 5.719, 1.051], [3.98, 7.265, 2.967], [5.984, 8.676, 2.995], [5.954, 9.974, 0.918], [3.984, 5.832, 4.972], [3.979, 7.253, 6.976], [5.98, 8.663, 7.015], [5.984, 10.063, 5.008], [3.981, 5.839, 8.977], [3.99, 7.235, 10.988], [5.982, 8.658, 11.017], [5.977, 10.078, 9.015], [3.993, 5.855, 13.01], [3.954, 7.174, 15.077], [5.991, 8.552, 14.957], [5.986, 10.084, 13.02], [0.031, 11.211, 16.932], [0.106, 1.171, 18.946], [2.021, 2.591, 18.88], [2.004, 4.106, 17.007], [0.08, 11.067, 20.823], [0.111, 1.18, 22.693], [2.011, 2.624, 22.669], [2.032, 4.032, 20.76], [0.217, 5.695, 16.911], [0.1, 6.914, 18.902], [2.011, 8.294, 18.888], [1.998, 9.772, 16.978], [0.032, 5.332, 20.651], [0.021, 6.979, 22.656], [2.146, 8.446, 22.658], [2.041, 9.758, 20.733], [3.967, 11.198, 16.906], [3.914, 1.177, 18.9], [6.001, 2.429, 18.96], [6.0, 4.25, 16.954], [3.957, 11.111, 20.78], [3.911, 1.188, 22.681], [6.009, 2.469, 22.511], [5.967, 4.127, 20.708], [3.795, 5.703, 16.963], [3.922, 6.925, 18.972], [6.008, 8.267, 18.887], [5.996, 9.834, 16.954], [3.97, 5.477, 20.821], [3.979, 6.982, 22.682], [5.853, 8.456, 22.677], [5.984, 9.849, 20.783], [0.048, 11.085, 24.594], [0.115, 1.153, 26.524], [2.03, 2.591, 26.466], [2.048, 4.033, 24.585], [0.075, 11.044, 28.417], [0.082, 1.242, 30.267], [1.994, 2.747, 30.336], [2.025, 4.024, 28.323], [0.202, 5.465, 24.732], [0.106, 6.918, 26.552], [2.022, 8.309, 26.502], [2.034, 9.746, 24.61], [0.034, 5.31, 28.285], [0.0, 7.006, 30.268], [2.181, 8.477, 30.344], [2.039, 9.733, 28.361], [3.965, 11.126, 24.607], [3.912, 1.169, 26.531], [6.002, 2.415, 26.665], [5.982, 4.135, 24.611], [3.958, 11.08, 28.412], [3.914, 1.255, 30.293], [5.996, 2.618, 30.301], [5.972, 4.126, 28.392], [3.843, 5.601, 24.596], [3.923, 6.922, 26.534], [6.008, 8.276, 26.465], [5.976, 9.845, 24.565], [3.967, 5.436, 28.376], [4.0, 6.938, 30.264], [5.82, 8.515, 30.311], [5.985, 9.841, 28.361]]}, "run_times": ["r²SCAN+rVV10 relaxation of a strained layer in VASP, 2 runs (4 to 32 atoms): 121 to 3,213 s each on 16 vCPUs (AMD EPYC).", "r²SCAN and HSE06 levels of a strained layer in VASP, 2 runs (4 to 32 atoms): 413 to 1,628 s each on 16 vCPUs (AMD EPYC, Intel Xeon).", "r²SCAN levels of a strained layer, without and with spin–orbit coupling, in VASP, 2 runs (4 to 32 atoms): 45 to 683 s each on 16 vCPUs (AMD EPYC).", "r²SCAN relaxation of the superlattice in VASP, 2 runs (128 atoms): 4,923 to 5,262 s each on 60 vCPUs (AMD EPYC)."]}